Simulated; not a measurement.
{"material": "amorphous HfSiO₄", "defect": "interstitial Li", "method": "These results are calculated by density functional theory, in the hybrid HSE06 unless a key names another functional. The film is modelled by 6 periodic cells, with no surface, which were chosen from 8 for a low energy, a wide gap and few dangling bonds. First the learned potential PET-MAD-S 1.6 quenched them from the melt at about 70 K/ps, with springs to keep hot anions from pairing. r²SCAN then aged each by keeping whichever of over 100 local disturbances lowered it, and r²SCAN+rVV10 relaxed it to zero stress. Plain r²SCAN then relaxed its atoms once more. Each site is a random hollow of a cell. The film only relaxes about the defect, and isn't melted or annealed with it, so an impurity that was there during growth may be bonded otherwise. The search can move the defect by a bond or more, and to another place at each charge. Our plane-wave PAW DFT code relaxed each charge at fixed volume and spin, first in r²SCAN (500 eV) from distorted starts and from the neighbouring charges' structures, and then in HSE06 (450 eV) from the best of those, at Γ. Spin–orbit coupling and zero-point motion are left out. Charged cells have Kumagai and Oba's correction, and vertical levels that of Gake et al., both in our own code, with the film's dielectric constants from perturbation theory in r²SCAN, at Γ in one to three of its cells.", "known_error": "In our tests, mostly on vacancies, H and main-group guests in oxides and nitrides, a site's thermodynamic level in HSE06 moved by 0.05 eV in VASP at the same structures (root mean square), by 0.2 in a cell four times as large, and by 0.2 with 60% more starts, which moved a mean of six sites by 0.1. Most hardly moved, and a few by 1 eV or more. Those starts moved HSE06's vertical levels by 0.4 eV, and formation energies in both HSE06 and r²SCAN by 0.2, apart from two sites in Si₃N₄. Where we compared them, HSE06's gaps of such cells lay from about 1.5 eV under measured ones (SiO₂ and AlN) to about 1 over (Nb₂O₅), so whether a level near an edge is in a real film's gap isn't settled.", "check_against_measurements": "In HSE06, eleven vertical levels in amorphous oxides were 0.9 eV from measured absorption, photoemission and detrapping energies (root mean square), which misses our bar of 0.6, though an absorption also has the attraction that these leave out. The error in a change was 1.2 eV, against 2.1 for predicting none. HSE06's thermodynamic levels in two silicate glasses failed against redox potentials in melts: under 80% of pairs were in order, and changes were worse than predicting none. A melt compensates each charge and these cells don't, and the errors follow the defect's charge, by about 1 eV for each unit.", "definitions": "A level is the Fermi level at which two relaxed charges are equal in energy, whatever barrier lies between them. A vertical level keeps the atoms of its first charge, and has no attraction between electron and hole. Each method's edges are its own highest filled and lowest empty levels of the same cell with nothing added. They can be tail states, and they and the film's own traps can lie on the miscoordinated atoms that a fast quench leaves. U is the level at which a charge gains an electron less that at which it loses one. It is given only at sites where every carrier is on or beside the defect, and the spin on the Li changes in both steps with no bond between anions made or broken, so its mean needn't be the difference of the mean levels. A carrier counts as spread if under about half of it lies in a sphere of 15 atoms' volume. So small a cell can't hold a shallow, hydrogen-like state. A state with no unpaired electron is spin-restricted. Each method has its own state of each charge, which is the lowest that it found, except that one with a spread carrier has to be 0.7 eV lower to count, and one with a carrier trapped elsewhere 0.5 eV. Charges that weren't tried can be lower, as the film itself can trap further carriers. A bond is any contact within 0.45 Å of the covalent radii's sum that no third atom bridges at over 80°. Formation energies have the Fermi level at the method's own valence edge, and exchange atoms with bcc Li. They leave out what the glass itself gained, where undoing the defect shows a gain. If the Li held all the change, its formal valence would be the charge.", "charges_tried": ["+1", "0"], "sites": 6, "levels": [{"charges": "+1/0", "above_valence_edge_in_hse06_ev": {"mean": 5.08, "standard_deviation": 0.2, "sites": 6}, "below_conduction_edge_in_hse06_ev": {"mean": 0.86, "standard_deviation": 0.17, "sites": 6}, "above_valence_edge_by_site_in_hse06_ev": [4.93, 5.46, 5.02, 5.13, 4.96, 4.95], "above_valence_edge_where_all_carriers_are_on_or_beside_the_defect_in_hse06_ev": {"mean": 4.95, "sites": 1}, "above_valence_edge_in_r2scan_ev": {"mean": 4.19, "standard_deviation": 0.2, "sites": 6}, "notes_on_hse06": ["At 5 of the 6 sites a carrier lies mainly on the film's atoms beyond the defect's first neighbours at charge 0, in a trap that the film has anyway or that the defect made.", "At 1 of the 6 sites the spin changes on the atoms beside the Li, and hardly on the Li itself."]}], "vertical_levels": [{"from_charge": "0", "to_charge": "+1", "above_valence_edge_in_hse06_ev": {"mean": 3.16, "sites": 1}, "below_conduction_edge_in_hse06_ev": {"mean": 2.69, "sites": 1}, "above_valence_edge_by_site_in_hse06_ev": [null, null, null, null, null, 3.16], "notes_on_hse06": ["At 5 of the 6 sites there is no value, as a carrier lay away from the defect, the orbital nearest the gap wasn't the defect's, the changed state wasn't found on it, or a calculation failed. The mean leaves such sites out."]}], "states_in_hse06": [{"charge": "+1", "sites_where_it_is_the_lowest_of_the_charges_tried_somewhere_in_the_gap": 6, "sites_by_unpaired_electrons": {"0": 6}, "bonds_of_the_added_Li": {"O": {"mean_number": 3.0, "mean_length_angstrom": 2.03}}, "formation_energy_in_r2scan_ev": {"mean": -4.69, "standard_deviation": 0.42, "sites": 6}}, {"charge": "0", "sites_by_where_its_carriers_lie": {"some trapped elsewhere in the film": 5, "on or beside the defect": 1}, "sites_where_it_is_the_lowest_of_the_charges_tried_somewhere_in_the_gap": 6, "sites_by_unpaired_electrons": {"1": 6}, "sites_by_element_with_most_spin": {"Hf": 6}, "the_guests_spin_and_bonds_are_of": "the 1 of these sites with no carrier elsewhere", "spin_on_the_added_Li_where_the_state_has_unpaired_electrons": {"mean": 0.0, "sites": 1}, "bonds_of_the_added_Li": {"O": {"mean_number": 3.0, "mean_length_angstrom": 1.9}}, "formation_energy_in_r2scan_ev": {"mean": -0.5, "standard_deviation": 0.43, "sites": 6}}], "film": {"cells": 6, "atoms_in_a_cell": {"Hf": 18, "O": 72, "Si": 18}, "atoms_of_all_its_cells_by_number_of_bonds_in_r2scan": {"Hf": {"5": 20, "6": 59, "7": 25, "8": 4}, "O": {"2": 219, "3": 196, "4": 17}, "Si": {"4": 107, "5": 1}}, "density_in_r2scan_rvv10_g_per_cm3": 5.42, "static_dielectric_constant_in_r2scan": 9.19, "electronic_dielectric_constant_in_r2scan": 3.09, "gap_in_hse06_ev": 5.94, "gap_in_r2scan_ev": 4.77, "cells_found_to_trap_one_hole_stably_with_nothing_added_in_hse06": "6 of 6", "level_of_that_hole_above_valence_edge_in_hse06_ev": {"mean": 0.82, "standard_deviation": 0.19, "sites": 6}, "cells_found_to_trap_one_electron_stably_with_nothing_added_in_hse06": "6 of 6", "level_of_that_electron_above_valence_edge_in_hse06_ev": {"mean": 5.36, "standard_deviation": 0.13, "sites": 6}}, "run_times": ["a batch of r²SCAN relaxations in our DFT code, 49 runs (108 to 109 atoms): 13 to 1,146 s each on 16 vCPUs (AMD EPYC).", "a batch of HSE06 relaxations in our DFT code, 24 runs (108 to 109 atoms): 52 to 962 s each on 16 vCPUs (AMD EPYC).", "a batch of HSE06 single points in our DFT code (109 atoms): 148 s on 16 vCPUs (Intel Xeon)."]}